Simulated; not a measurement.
{"formula": "TiNiSn", "space_group": "F-43m", "property": "lattice thermal conductivity", "of": {"temperature_K": 600}, "method": {"name": "the phonons' Boltzmann equation with three-phonon, four-phonon and isotope scattering, and wave-like tunnelling between branches, on forces from r²SCAN", "program": "The DFT code, phono3py 4.13 and FourPhonon 1.3, with our own scripts for the force constants", "known_error": "In our test of r²SCAN near 300 K on 44 crystals that are bonded in three dimensions, it lay typically 13% above single crystals' measured values and 50% above polycrystals', and one in ten was off by a factor of 2."}, "notes": ["The crystal is taken as perfectly ordered, and any mixing of its elements on one kind of site, as in a solid solution, would usually lower the conductivity, and greatly if their masses differ widely.", "The conductivity is a mean over directions, for the perfect lattice as it is at 0 K, whether or not that survives to this temperature.", "The force constants were fitted to the forces in 78 randomly displaced supercells, with Born charges found by perturbation theory with r²SCAN.", "The strongest bonds set the cubic forces' share, which says little of a loosely held atom.", "The carriers' medians are weighted by the heat that each mode carries, and that of the free path needn't be the product of the other two. These medians follow whichever modes still carry the heat, so more scattering can raise them.", "Branches are counted from the lowest at each wavevector.", "The phonons' mesh has 4,913 wavevectors, and a listed mode's share of the heat is that of all its equivalent wavevectors together. The modes nearest Γ also stand for the longer waves that the mesh misses, so their shares, and those of the lowest frequencies, depend on the mesh.", "Tunnelling between branches is in the conductivity, and is left out of the shares of the heat and of the medians.", "The grains' walls are taken to scatter every phonon.", "Wavevectors q are in the reciprocal axes of the conventional cell.", "The values leave out spin–orbit coupling.", "The remaining notes are on the crystal's structure and ground state.", "In an intermetallic compound, boride, carbide or silicide of a transition metal, the gap in r²SCAN can be too wide as well as too narrow."], "caution": "The crystal's structure or ground state is in some doubt; see the notes after the results.", "values": {"conductivity_W_per_m_K": 8.5, "isotopically_pure_conductivity_W_per_m_K": 8.7, "conductivity_in_100_nm_grains_W_per_m_K": 5.5, "frequency_below_which_heat_is_carried_in_100_nm_grains_cm-1": {"50%": 84, "90%": 143}, "percent_of_heat_by_the_lowest_three_branches_in_100_nm_grains": 92, "lattice_thermal_diffusivity_mm2_per_s": 3.6, "isochoric_heat_capacity_MJ_per_m3_K": 2.37, "heat_carriers": {"median_free_path_nm": 44, "median_speed_km_per_s": 3.0, "median_lifetime_ps": 14, "percent_of_heat_capacity_that_carries_half_the_heat": 1.5}, "frequency_below_which_heat_is_carried_cm-1": {"50%": 77, "90%": 129}, "percent_of_heat_by_frequency_cm-1": {"0 to 40": 17, "40 to 60": 17, "60 to 80": 23, "80 to 100": 17, "100 to 120": 13, "120 to 140": 5, "140 to 160": 2, "160 to 180": 0, "180 to 200": 0, "over 200": 5}, "percent_of_heat_by_branch": {"1": 28, "2": 30, "3": 36, "4": 2, "5": 1, "6": 1, "7 to 9": 1}, "modes_that_carry_the_most_heat": [{"branch": 3, "at": "q = (1/17, 1/17, 1/17)", "equivalent_wavevectors": 8, "frequency_cm-1": 33, "speed_km_per_s": 5.6, "lifetime_ps": 58, "percent_of_heat": 5.2}, {"branch": 3, "at": "q = (3/17, 1/17, 1/17)", "equivalent_wavevectors": 24, "frequency_cm-1": 62, "speed_km_per_s": 5.4, "lifetime_ps": 20, "percent_of_heat": 3.7}, {"branch": 3, "at": "q = (2/17, 2/17, 0)", "equivalent_wavevectors": 12, "frequency_cm-1": 53, "speed_km_per_s": 5.4, "lifetime_ps": 35, "percent_of_heat": 3.4}, {"branch": 3, "at": "q = (3/17, 3/17, 1/17)", "equivalent_wavevectors": 24, "frequency_cm-1": 79, "speed_km_per_s": 5.0, "lifetime_ps": 18, "percent_of_heat": 2.5}, {"branch": 3, "at": "q = (4/17, 2/17, 0)", "equivalent_wavevectors": 24, "frequency_cm-1": 82, "speed_km_per_s": 5.1, "lifetime_ps": 16, "percent_of_heat": 2.2}, {"branch": 3, "at": "q = (2/17, 2/17, 2/17)", "equivalent_wavevectors": 8, "frequency_cm-1": 64, "speed_km_per_s": 5.3, "lifetime_ps": 37, "percent_of_heat": 2.0}, {"branch": 1, "at": "q = (5/17, 3/17, 1/17)", "equivalent_wavevectors": 48, "frequency_cm-1": 59, "speed_km_per_s": 2.7, "lifetime_ps": 22, "percent_of_heat": 1.8}, {"branch": 1, "at": "q = (4/17, 2/17, 0)", "equivalent_wavevectors": 24, "frequency_cm-1": 46, "speed_km_per_s": 2.9, "lifetime_ps": 36, "percent_of_heat": 1.6}], "heat_capacity_weighted_anharmonic_linewidth_percent_of_frequency": 1.2, "cubic_forces_at_classical_thermal_displacements_percent_of_harmonic": 20, "four_phonon_percent_of_heat_carrying_phonons_scattering": 7, "tunnelling_percent_of_conductivity": 1}, "structure": {"cell": {"a": 5.905}, "sites": [["Ti", "4a", 0, 0, 0], ["Ni", "4c", 0.25, 0.25, 0.25], ["Sn", "4b", 0.5, 0.5, 0.5]], "relaxed_in": "r²SCAN", "starting_structure": "a calculated one from the Materials Project"}, "ground_state": {"method": "r²SCAN", "program": "dft", "energy_above_hull_meV_per_atom": 0, "magnetic_order": "none"}, "notes_on_the_results": {"notes": ["The conductivity would be 8% higher without four-phonon scattering, and 3% lower in the relaxation-time approximation.", "Our own correction for the longest sound waves, which phono3py's mesh samples poorly, gives 7% of the conductivity.", "By the fitted force constants, the lowest optical mode at Γ is 224 cm⁻¹, with 47% of its kinetic energy on Sn, 30% on Ti and 23% on Ni; and the lowest mode of the waves that double the cell, at X, is 109 cm⁻¹, moving the atoms mostly across the wavevector, with 72% of its kinetic energy on Sn, 16% on Ni and 12% on Ti.", "A separate calculation of its harmonic spectrum, by frozen waves, found no imaginary mode at its own wavevectors.", "The remaining notes are on the crystal's structure and ground state.", "Learned potentials relaxed some other structures of this formula and put them higher, and DFT didn't calculate them, so one may still be lower."]}, "run_times": {"this_property": ["Drawing of randomly displaced supercells: 1 s on 4 vCPUs (AMD EPYC).", "r²SCAN single point, 78 runs: from 9 s (18 atoms, 18 k-points) to 81 s (30 atoms, 48 k-points) on 4 vCPUs, summing to 45 min.", "r²SCAN single point, 3 runs (30 atoms): from 16 s (36 k-points) to 45 s (48 k-points) on 16 vCPUs, summing to 91 s.", "r²SCAN single point (27 atoms, 16 k-points): 3 s on one H100 GPU.", "r²SCAN DFPT permittivity and Born charges with their ground state (3 atoms, 432 k-points, further k-points of its own for the field's response): 6 s on 4 vCPUs (Intel Xeon Platinum 8488C).", "phono3py and FourPhonon, phonon Boltzmann transport with three-phonon scattering and randomly sampled four-phonon processes, after a fit of force constants to given forces (3 atoms, 4,913 three-phonon q-points): 75 s on 16 vCPUs (AMD EPYC).", "Together these used 3.8 vCPU-hours and 3 s of an H100."]}}